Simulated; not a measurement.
{"formula": "La3Au3Bi4", "space_group": "I-43d", "property": "core-level shift in X-ray photoemission", "of": {"line": "Au 4f", "reference": "gold, in space group 225"}, "method": {"name": "r²SCAN without spin–orbit coupling, with a core electron taken out of one atom in a supercell of 40 atoms, and the valence electrons relaxed (ΔSCF). Our own script subtracts the reference crystal's result", "program": "VASP 6.6.1, with our DFT code and pydefect 0.10.1 for a charged supercell's images", "known_error": "In our tests on 31 lines of mostly covalent crystals with a gap and no oxygen or halogen, it missed the measured shifts by 0.3 eV on average, usually too high, and by about 0.9 in diamond, AlN and ZnS, while in ionic oxides most shifts were about 1 eV too high."}, "notes": ["The hole leaves the supercell charged. The screening part includes a correction of +0.07 eV for its periodic images, with the electrons' permittivity of 28.4 that our DFT code gives in r²SCAN.", "Counted from the valence band's top, as the known error's measurements of such crystals are too, a shift tells as much of that top as of the atom's charge. Counted from the Fermi level, as most spectra are, the line would lie higher by up to that top's real distance from the conduction band. The top is r²SCAN's, whose error differs between kinds of state, so a small shift between two crystals with unlike tops may be the functional's.", "If the valence band's top is mainly of the p states of Bi, spin–orbit coupling would raise it, and the shift with it, by tenths of an eV.", "A positive shift is a higher binding energy than the reference's. The initial-state part is from the level's depth in the ground state, and the screening part is positive where the hole is screened less well than in the reference. Satellites, vibrations and surfaces are left out.", "The level's depth is from the crystal's own cell, and the screening part from two runs of the supercell with the same settings, with the hole and without. There the hole's atom is a species of its own, and the others may have softer PAW files.", "The reference was calculated at its measured structure.", "The remaining notes are on the crystal's structure and ground state.", "The ground state's band edges weren't searched for again with spin–orbit coupling, so its gap with that may be too wide. The ground state's two gaps alone don't show whether spin–orbit coupling has inverted the bands.", "Without spin–orbit coupling, the gap in r²SCAN+rVV10 of a compound of Pb, Bi or Po can be far wider than the real one, as it is in PbTe and Bi₂Te₃.", "With spin–orbit coupling a gap in r²SCAN+rVV10 is usually too narrow, unless the bands are inverted, so it needn't be nearer the real one than the gap without."], "structure": {"cell": {"a": 10.334}, "sites": [["La", "12a", 0.375, 0, 0.25], ["Au", "12b", 0.875, 0, 0.25], ["Bi", "16c", 0.0874, 0.0874, 0.0874]], "relaxed_in": "r²SCAN+rVV10", "starting_structure": "a calculated one from the Materials Project"}, "values": {"binding_energy_from_the_valence_band_top_eV": 84.6, "binding_energy_shift_eV": 0.6, "initial_state_part_eV": 0.42, "screening_part_eV": 0.18, "counted_from": "the valence band's top", "reference_counted_from": "the Fermi level"}, "ground_state": {"method": "r²SCAN+rVV10", "program": "our DFT code", "energy_above_hull_meV_per_atom": 0, "magnetic_order": "none"}, "run_times": {"this_property": ["Our DFT code, r²SCAN DFPT permittivity and Born charges with their ground state (20 atoms, 4×4×4 k-mesh, 6×6×6 k-mesh for the density and further k-points of its own for the field's response): 3.4 min on 16 vCPUs (AMD EPYC).", "pydefect, image-charge correction: 3 s on 4 vCPUs (AMD EPYC).", "Its runs, timed or not, include those on its reference."]}}